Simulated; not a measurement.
{"formula": "CaB5O8(OH)·H2O", "space_group": "P2_1/c", "property": "point defect", "of": {"defect": "interstitial Ca"}, "method": {"name": "r²SCAN+rVV10 supercell at one k-point, searched from several starting structures in PBEsol, corrected for its size, and set against HSE06's band edges", "program": "VASP 6.6.1, with our DFT code for the band edges and the permittivity, and pydefect 0.10.1 for the correction"}, "notes": ["Charges from +2 to −2 were calculated, in a supercell of 228 atoms whose images lie 11.2 Å apart. There, at one mean-value k-point, away from Γ, VASP relaxed twelve defect structures with PBEsol, and then, with r²SCAN+rVV10, the best at each charge that the defect held. A relaxation stops, often at its first step in the second functional, once it is predicted to gain under 4 meV more in the first or 8 meV in the second, and that gain is counted. One that runs out of steps may have up to 50 meV left. The size correction (after Kumagai and Oba) uses a static permittivity of 6.0 to 8.0 by axis.", "Only its likeliest places were calculated, so a lower one may have been missed. Only the nearest neighbours are listed, so longer bonds may be left out.", "The remaining notes are on the crystal's structure and ground state.", "The gap in r²SCAN+rVV10 is typically 20 to 30% too narrow, by our tests."], "caution": "Some of these results are doubtful; see the notes after them.", "values": {"stable_charges": null, "transition_levels": null, "formation_energy_with_fermi_level_at_valence_band_top_eV": null, "formation_energy_with_fermi_level_in_mid_gap_eV": null}, "structure": {"cell": {"a": 6.511, "b": 19.355, "c": 6.513, "beta": 119.4}, "sites": [["Ca", "4e", 0.1813, 0.1933, 0.0414], ["H", "4e", 0.1213, 0.0391, -0.0542], ["H", "4e", 0.1764, 0.5426, 0.093], ["H", "4e", 0.374, 0.0519, 0.1571], ["B", "4e", 0.0872, 0.155, 0.551], ["B", "4e", 0.2222, 0.6841, 0.3487], ["B", "4e", 0.3229, 0.6716, 0.0417], ["B", "4e", 0.3239, 0.0491, 0.6478], ["B", "4e", 0.4866, 0.6599, 0.7685], ["O", "4e", 0.0099, 0.1912, 0.3204], ["O", "4e", 0.0921, 0.6659, 0.8764], ["O", "4e", 0.1082, 0.0813, 0.5249], ["O", "4e", 0.2149, 0.0718, 0.0677], ["O", "4e", 0.2724, 0.6905, 0.5745], ["O", "4e", 0.3, 0.1884, 0.7257], ["O", "4e", 0.3337, 0.5217, 0.1632], ["O", "4e", 0.3902, 0.6721, 0.282], ["O", "4e", 0.4733, 0.5855, 0.7393], ["O", "4e", 0.5023, 0.6781, 0.9968]], "relaxed_in": "r²SCAN+rVV10", "starting_structure": "a measured one from the Crystallography Open Database"}, "ground_state": {"method": "r²SCAN+rVV10", "program": "our DFT code", "energy_above_hull_meV_per_atom": 8, "magnetic_order": "none"}, "notes_on_the_results": {"notes": ["The band edges are HSE06's, by our DFT code, 7.3 eV apart. Aligned by the mean electrostatic potential, HSE06's valence-band top lies 0.82 eV below r²SCAN+rVV10's, and its conduction-band bottom 0.46 eV above r²SCAN+rVV10's, whose gap is 6.04 eV with the supercell's settings. Unless it is said below, a deep level stays put while those edges move, so its depth changes by that edge's shift.", "The defect's levels aren't settled, since at a charge of −2 a run didn't finish or didn't settle.", "The study goes on without counting those runs of the defect, so none of the numbers below is settled. As the Fermi level rises through the gap, the defect's charge goes from +2 to 0, then −2. (+2/0) lies 4.10 eV above the valence-band top and 3.23 eV below the conduction-band bottom. It takes more than one electron at once (negative U), and there the charge +1 lies 1.35 eV higher. (0/−2) lies 5.19 eV above the valence-band top and 2.14 eV below the conduction-band bottom. It takes more than one electron at once (negative U), and there the charge −1 lies 1.24 eV higher.", "At a charge of +2, it has 7 O at 2.29 to 2.72 Å and 3 H at 2.62 to 2.78 Å, and one H atom has moved 1.5 Å away from it. At a charge of 0, it has 1 H at 1.94 Å, 2 O at 2.30 to 2.33 Å and 1 B at 2.68 Å, and 2 H atoms have moved 1.9 Å off their sites. At a charge of −2, it has 6 O at 2.17 to 2.61 Å, 3 H at 2.52 to 2.61 Å and 1 B at 2.62 Å, and 5 H atoms have moved 1.2 to 1.4 Å off their sites.", "Formation energy, not settled: 3.28 eV with the Fermi level in mid-gap (−4.05 eV at the valence-band top and −0.12 eV at the conduction-band bottom), under the conditions of growth that favour the defect most, with a chemical potential, counted from the element at 0 K, of −6.19 eV for Ca, in equilibrium with H₂ gas at 1000 K and 1 bar, solid CaB₄O₇ from the Materials Project, solid CaB₃O₄(OH)₃ from the Materials Project and solid Ca₂B₁₀O₁₆[B(OH)₃](OH)₂·H₂O. Under the conditions that favour it least, it costs 0.75 eV more. Where the energy is below zero, the defect would form until it had moved the Fermi level. These energies put the crystal 8 meV per atom above its competing phases of other formulas, which is within the functional's error, so it is taken as level with them, which narrows the chemical potentials' range or fixes them.", "At a charge of −2 at least one starting structure didn't settle, or rearranged the whole cell, and is left out. At a charge of −2 the defect has more electrons than its kind usually holds. The extra electrons may be trapped on the host's atoms beside it, and no run shows whether they would be lower if trapped far away."], "on_the_method": {"known_error": "This sort of defect wasn't checked systematically, but donors' levels deeper than 0.1 eV were 0.4 eV from measured ones on average, and anion vacancies' 0.6 eV; formation energies were 0.5 eV off for Schottky and Frenkel pairs, nearly all in halides, and a like calculation of neutral oxygen vacancies was 0.8 eV off."}}, "run_times": {"this_property": ["Our DFT code, r²SCAN single point, 2 runs (76 atoms): 13 s (12 k-points) and 36 s (72 k-points) on 16 vCPUs (AMD EPYC).", "Our DFT code, r²SCAN single point with band energies, 4 runs (76 atoms): from 15 s (12 k-points, bands at 10 k-points) to 41 s (12 k-points, bands at 54 k-points) on 16 vCPUs (AMD EPYC), summing to 97 s.", "Our DFT code, HSE06 single point with band energies (76 atoms, 9 k-points, bands at 1 k-point): 2.4 min on 32 vCPUs (AMD EPYC).", "Our DFT code, r²SCAN DFPT Γ-point phonons, permittivity and Born charges with their ground state (76 atoms, 12 k-points, further k-points of its own for the field's response): 4.3 min on 16 vCPUs (AMD EPYC).", "pydefect, finite-size charge corrections, 16 runs: 2 to 4 s each on 4 vCPUs, summing to 48 s.", "Its runs, timed or not, include those on the perfect crystal, and any on an element, but not those behind its hull of competing phases."]}}